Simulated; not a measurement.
{"formula": "BaLaAl4", "space_group": "F-43m", "property": "orbital make-up of the electronic states", "method": {"name": "r²SCAN, with Löwdin's projections of the states", "program": "our DFT code", "known_error": "In our tests on 61 crystals, our DFT code and VASP agreed within 0.05 eV on a centre and 1 point on a share nine times in ten, but another choice of orbitals often changes a share by 10 to 60% of itself, and typically moves a centre by 0.1 eV, or by 0.3 for an early metal's d and 0.7 for a metal's p."}, "notes": ["Our DFT code projects the states on free atoms' orbitals, made orthogonal by Löwdin's method, and our own script averages over energy, so counts and shares are approximate.", "A shell's centre is the mean energy of the middle 80% of its filled states, over all its element's atoms, and its marks are the means around their 10% and 90% points. Its count includes its share of the bonds, so a formally empty shell has one too.", "Energies are from the Fermi level, and states are counted down to −12 eV, or −17 for Ba 5p, La 5d and Al 3p. A shell may have gaps between its marks, so its centre is a mean and needn't be a level. Weight in a distant band can pull a mark far out, and the centre too.", "Densities of states are of both spins, and are converged to about 5%, except beside narrow peaks and in dips. Those at the Fermi level are averaged over about 0.1 eV, so beside a steep edge they take in its tail.", "The rest of the states lies in shells that aren't named, such as most elements' outer s, or in no orbital, as between the atoms. Most metals' empty p shells aren't projected on, so their neighbours' counts and shares take in part of that weight.", "The empty d shell of Ba is projected on for the shares, and not for the counts.", "The d shells of Ba and La are wide enough to take in part of the neighbours' states, so their weight in the filled states and at the Fermi level can be too high.", "The f shell of La is empty in the free atom, so its count is mixed in from other states, and its weight in the filled states and at the Fermi level depends much on the projection.", "These states are calculated without spin–orbit coupling, which would split Ba 5p."], "values": {"filled_shells": {"Ba 5p": {"electrons_per_atom": 5.8, "centre_eV": -13.54, "lower_mark_eV": -13.6, "upper_mark_eV": -12.0}, "La 5d": {"electrons_per_atom": 2.5, "centre_eV": -2.05, "lower_mark_eV": -5.9, "upper_mark_eV": -0.4}, "La 4f": {"electrons_per_atom": 0.2, "centre_eV": -1.27, "lower_mark_eV": -3.9, "upper_mark_eV": -0.2}, "Al 3p": {"electrons_per_atom": 2.2, "centre_eV": -2.62, "lower_mark_eV": -6.8, "upper_mark_eV": -0.6}}, "states_at_the_fermi_level_per_eV_per_atom": 0.45, "mean_states_per_eV_per_atom_in_ranges_from_the_fermi_level": {"−1.5 to 0 eV": 0.52, "−0.3 to 0 eV": 0.38, "0 to 0.3 eV": 0.57, "0 to 1.5 eV": 0.62}, "shares_at_the_fermi_level_percent": {"Al 3p": 44, "La 5d": 23, "Ba 5d": 17, "La 4f": 4, "the rest": 12}, "states_at_the_fermi_level_per_eV_per_atom_of_its_element": {"Ba 5d": 0.47, "La 5d": 0.63, "La 4f": 0.11, "Al 3p": 0.3}}, "structure": {"cell": {"a": 8.289}, "sites": [["Ba", "4a", 0, 0, 0], ["La", "4c", 0.25, 0.25, 0.25], ["Al", "16e", 0.6244, 0.6244, 0.6244]], "relaxed_in": "r²SCAN", "starting_structure": "a calculated one from the Alexandria database"}, "ground_state": {"method": "r²SCAN", "program": "our DFT code", "energy_above_hull_meV_per_atom": 56, "magnetic_order": "none"}, "notes_on_the_results": {"notes": ["Within 1.5 eV of the Fermi level the density of states, per eV and atom and averaged over about 0.1 eV, is highest (1.21) at the lower end of that range. Within 1.5 eV of the Fermi level it is lowest (0.29) at +0.55 eV."]}, "run_times": {"this_property": ["Our DFT code, r²SCAN single point with density of states, 2 runs (6 atoms, 8×8×8 k-mesh, 14×14×14 k-mesh for the density of states): 24 s each on 4 vCPUs (AMD EPYC).", "Of these, the runs added for the analysis of the shells (methods run: r²SCAN) used 96 vCPU-seconds.", "Of these, the runs added for the analysis of the Fermi level (methods run: r²SCAN) used 96 vCPU-seconds.", "A calculation may also rest on runs that weren't added for it."]}}